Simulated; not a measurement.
{"property": "migration barrier of a dopant or an impurity", "host": "Ni", "host_structure": "fcc", "guest": "H", "defect": "interstitial H", "definition": "The highest point of the lowest path that was found on which the guest can travel without end in at least one direction, counted from the defect's lowest form (a form is a relaxed local minimum). As for diffusion in equilibrium, the path needn't pass through that form, though a guest that starts there has to get out of it first. The guest may take a host atom's site while that atom stays beside it (within 3.3 Å for the lowest form, unless the path has a lower one, and about 4.7 Å on the way). It leaves out the energy to form the defect, and any trapping at others.", "method": "Plane-wave PAW DFT in our DFT code, on the host's r²SCAN lattice, with the supercell fixed and all atoms free. Forms were relaxed from many starts and joined by climbing-image elastic bands, in r²SCAN at 420 eV, in 108 sites with 2×2×2 k-points. In all it took 19 relaxations and 13 bands in r²SCAN. r²SCAN's barrier is from single points on the deciding structures, at 520 eV with 5×5×5 k-points. The moments were free, from one start in which none was reversed. There is no zero-point, thermal, spin–orbit or added dispersion term.", "known_errors": "r²SCAN missed 13 measured barriers of H, C, N and O in elemental metals by 0.18 eV on average (at worst 0.60 too high). No compound was checked. The search can miss a lower form or path. A second one, with other random starts and twice the effort, moved 3 of 97 barriers by over 0.1 eV. VASP, on the same structures, came within 0.02 eV of 18 r²SCAN barriers of closed-shell defects in hosts with a gap, on average, and 0.11 at worst.", "migration_barrier_eV": {"r2SCAN": 0.4}, "r2SCAN_barrier_is_for_travel": "in all three dimensions", "directions": {"about": "These are r²SCAN's as relaxed, and those by extent count from form A. Directions and planes are in the conventional cell, and stand for their equivalents, which together may span more dimensions than one path does. All but the lowest had a lighter search, and so are upper bounds.", "r2SCAN_barriers_by_extent_of_travel_eV": {"in all three dimensions": 0.38}}, "path": {"about": "Structures and energies here are r²SCAN's as relaxed, before the final single points, and energies count from form A. A letter stands for all of a form's copies by symmetry, and a hop may be taken either way. Up to five of the lowest forms are listed, with those on the path. Other atoms than those named may lie well off their sites.", "forms": {"A": {"r2SCAN_energy_eV": 0.0, "is": "H between the sites. Nearest to the guest are 6 Ni at 1.77 to 1.78 Å."}, "B": {"r2SCAN_energy_eV": 0.21, "is": "H between the sites. Nearest to the guest are 4 Ni at 1.59 Å."}}, "hops": [{"hop": 1, "between": ["A", "B"], "largest_moves": "H by 1.5 Å", "r2SCAN_energies_along_it_eV": [0.0, 0.14, 0.38, 0.33, 0.21], "is_the_highest": true}], "a_sequence_of_hops_that_repeats": [1, 1], "at_the_highest_saddle": "Nearest to the guest are 3 Ni at 1.54 Å and 1 Ni at 2.08 Å."}, "r2SCAN_as_relaxed_by_sites_in_the_supercell_eV": {"108": 0.39}, "structures": {"about": "The cells are the host's r²SCAN ones. The atoms are those within 4.5 Å of the guest, in Å from it, as r²SCAN relaxed them. The saddle needn't lie beside the lowest form.", "space_group": "Fm-3m (225)", "conventional_cell_ang": [[3.478, 0.0, 0.0], [0.0, 3.478, 0.0], [0.0, 0.0, 3.478]], "supercell_ang": [[0.0, -10.433, 0.0], [-10.433, 0.0, 0.0], [0.0, 0.0, -10.433]], "lowest_form": ["H 0.00 0.00 0.00", "Ni 0.00 1.77 0.00", "Ni 0.00 0.00 1.77", "Ni 1.77 0.00 0.00", "Ni 0.00 0.00 -1.78", "Ni -1.78 0.00 0.00", "Ni 0.00 -1.78 0.00", "Ni 1.75 1.75 1.75", "Ni 1.75 1.75 -1.75", "Ni -1.75 1.75 1.75", "Ni 1.75 -1.75 1.75", "Ni 1.75 -1.75 -1.75", "Ni -1.75 1.75 -1.75", "Ni -1.75 -1.75 1.75", "Ni -1.75 -1.75 -1.75", "Ni 1.74 3.48 0.00", "Ni 3.48 1.74 0.00", "Ni 3.48 0.00 1.74", "Ni 1.74 0.00 3.48", "Ni 0.00 1.74 3.48", "Ni 0.00 3.48 1.74", "Ni 3.48 0.00 -1.74", "Ni 0.00 3.48 -1.74", "Ni 3.48 -1.74 0.00", "Ni -1.74 3.48 0.00", "Ni 1.74 0.00 -3.48", "Ni 0.00 1.74 -3.48", "Ni 0.00 -1.74 3.48", "Ni -1.74 0.00 3.48", "Ni 1.74 -3.48 0.00", "Ni -3.48 1.74 0.00", "Ni 0.00 -1.74 -3.48", "Ni -1.74 0.00 -3.48", "Ni -3.48 0.00 1.74", "Ni 0.00 -3.48 1.74", "Ni -3.48 0.00 -1.74", "Ni 0.00 -3.48 -1.74", "Ni -1.74 -3.48 0.00", "Ni -3.48 -1.74 0.00"], "highest_saddle": ["H 0.00 0.00 0.00", "Ni -0.58 1.30 -0.58", "Ni -0.58 -0.58 1.30", "Ni 1.30 -0.58 -0.58", "Ni 1.20 1.20 1.20", "Ni -2.28 -0.53 -0.53", "Ni -0.53 -0.53 -2.28", "Ni -0.53 -2.28 -0.53", "Ni -2.28 1.21 1.22", "Ni 1.22 1.22 -2.28", "Ni 1.22 -2.28 1.22", "Ni -0.54 2.96 1.21", "Ni -0.54 1.21 2.96", "Ni 1.21 2.96 -0.54", "Ni 1.21 -0.54 2.96", "Ni 2.96 1.21 -0.54", "Ni 2.96 -0.54 1.21", "Ni -2.28 1.21 -2.29", "Ni -2.28 -2.29 1.21", "Ni 1.22 -2.29 -2.29", "Ni -2.29 2.97 -0.54", "Ni -2.29 -0.54 2.97", "Ni -0.54 2.97 -2.29", "Ni -0.54 -2.29 2.97", "Ni 2.97 -0.54 -2.29", "Ni 2.97 -2.29 -0.54", "Ni -2.27 -2.27 -2.27", "Ni -4.01 1.21 -0.53", "Ni -4.01 -0.53 1.21", "Ni -0.53 1.21 -4.01", "Ni -0.53 -4.01 1.21", "Ni 1.21 -0.53 -4.01", "Ni 1.21 -4.01 -0.53", "Ni 1.20 2.94 2.94", "Ni 2.94 2.94 1.20", "Ni 2.94 1.20 2.94"]}, "warnings_in_any_run_including_those_set_aside": {"cutoff_below_recommended": "The cutoff of 420 eV is below the recommended 500 eV.", "neb_end_point": "The last end point is at least 0.208 eV higher than another geometry on the same side of the energy maximum, so the barrier from this end point is underestimated."}, "run_times": ["a stretch of the search, which is many r²SCAN relaxations and elastic bands, in our DFT code, 3 runs (109 atoms): 2,677 to 6,585 s each on 32 vCPUs (AMD EPYC).", "r²SCAN single point, at the higher cutoff and on the finer mesh, in our DFT code, 3 runs (109 atoms): 178 to 299 s each on 16 vCPUs (AMD EPYC).", "r²SCAN single point, at the higher cutoff and on the finer mesh, in our DFT code, 5 runs (109 atoms): 747 to 1,757 s each on 32 vCPUs (AMD EPYC, Intel Xeon)."]}